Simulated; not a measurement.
{"formula": "Sr2Pd6GaP", "space_group": "R-3m", "property": "Bader charges", "method": {"name": "r²SCAN, with Bader's analysis of the density", "program": "our DFT code", "known_error": "In our tests on over 100 crystals, our DFT code's and VASP's mean charges of an element differed by 0.01 e in the median, and by about 0.3 e at most, in perchlorates, where our DFT code's match a calculation with all the electrons."}, "notes": ["A Bader charge is not an oxidation state: in a salt it's usually smaller, and in an alloy it also counts how the atoms share the space.", "Our own script averages the atoms' charges, and gives any maximum of the density on a bond between two like atoms of a non-metal or metalloid to those atoms.", "Electrons between the atoms, as in an electride, count as an atom's unless the density has a maximum there."], "caution": "The crystal's structure or ground state is in some doubt; see the notes after the results.", "values": {"mean_charges_e": {"Sr": 1.45, "Pd": -0.52, "Ga": 0.38, "P": -0.17}, "mean_basin_volumes_Å3": {"Sr": 19.9, "Pd": 22.3, "Ga": 15.1, "P": 14.8}}, "structure": {"cell": {"a": 6.385, "c": 17.276}, "sites": [["Sr", "6c", 0, 0, 0.2783], ["Pd", "18h", 0.1431, 0.8569, 0.1114], ["Ga", "3a", 0, 0, 0], ["P", "3b", 0, 0, 0.5]], "relaxed_in": "r²SCAN", "starting_structure": "a calculated one from the Alexandria database"}, "ground_state": {"method": "r²SCAN", "program": "our DFT code", "energy_above_hull_meV_per_atom": 38, "magnetic_order": "none"}, "notes_on_the_results": {"notes": ["The remaining notes are on the crystal's structure and ground state.", "The ground state's bands, in r²SCAN, touch or overlap only slightly, and that functional can close a real gap."]}, "run_times": {"this_property": ["Our DFT code, r²SCAN single point with Bader charges (10 atoms, 448 k-points): 29 s on 4 vCPUs (AMD EPYC)."]}}